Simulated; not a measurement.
{"formula": "NaEr(PO4)F", "space_group": "C2/m", "property": "Seebeck coefficient against doping and temperature", "of": {"carriers": "electrons"}, "method": {"name": "Boltzmann equation at a constant relaxation time, on HSE06's bands without spin–orbit coupling, as our own script fitted them to its levels and r²SCAN's", "program": "Our DFT code and BoltzTraP2 26.3.1", "known_error": "In our only tests with gaps over 1 eV in r²SCAN, on three oxides and TiCoSb, whose gaps reach 2.2 eV, it fell short of all 14 measured coefficients, typically by a third. Those tests were with spin–orbit coupling."}, "notes": ["BoltzTraP2 interpolated the bands from 146 k-points that symmetry leaves distinct, and misses further points near the edges by about 2 meV.", "Each mass is that of one parabolic band with as many electrons and the same conductivity or Seebeck coefficient.", "The values without an axis are for grains of all orientations side by side. In so low a symmetry the axes are the conductivity's principal ones, which are found anew at each doping and temperature.", "While one sign of carrier conducts, the coefficient depends on how the relaxation time changes with energy, and not on its length. The second set of values has scattering in proportion to the density of states, which in doped crystals missed measurements by more, nearly always falling short, and sometimes had the wrong sign.", "The highest power factor is sought among the dopings of 10¹⁷ to 10²¹ per cm³ that give the coefficient the carriers' own sign, and leave the Fermi level within 0.5 eV of the gap.", "Doping only moves the Fermi level in the static crystal's bands, which is crude at 10²¹ per cm³. Phonon drag and polarons are left out, and whether the crystal can be so doped or so heated isn't calculated.", "The remaining notes are on the crystal's structure and ground state.", "Er is calculated as trivalent, with its 4f electrons held in the core, so their moment and levels are left out. Its PAW file is pslibrary's, regenerated with an added f projector that was set by agreement with VASP.", "The gap in r²SCAN is usually too narrow, but the 4f levels that are left out, above all Pr's and Tb's, can really lie inside a wide gap, and make the real one narrower still."], "caution": "Some of these results are doubtful; see the notes after them.", "structure": {"cell": {"a": 8.849, "b": 6.876, "c": 6.423, "beta": 106.17}, "sites": [["Na", "4g", 0, 0.2058, 0], ["Er", "4i", 0.2165, 0, 0.6158], ["P", "4i", 0.3462, 0, 0.2236], ["O", "4i", 0.2418, 0, 0.9894], ["O", "4i", 0.4802, 0, 0.7715], ["O", "8j", 0.1949, 0.3232, 0.654], ["F", "4i", 0.0186, 0, 0.3118]], "relaxed_in": "r²SCAN", "starting_structure": "a measured one from the Crystallography Open Database"}, "values": {"net_doping_per_cm3": [1e+18, 1e+19, 1e+20, 1e+21], "seebeck_coefficient_microvolt_per_K": {"300 K": [-404, -212, -67, null], "600 K": [-492, -297, -123, null], "900 K": [-546, -350, -166, null]}, "seebeck_coefficient_with_scattering_by_density_of_states_microvolt_per_K": {"300 K": [-356, -171, -42, null], "600 K": [-444, -250, -86, null], "900 K": [-497, -301, -124, null]}, "seebeck_coefficient_by_axis_microvolt_per_K": {"best conducting": {"300 K": [-404, -213, -67, null], "600 K": [-493, -297, -123, null], "900 K": [-547, -350, -167, null]}, "second": {"300 K": [-404, -213, -67, null], "600 K": [-493, -297, -124, null], "900 K": [-547, -350, -167, null]}, "third": {"300 K": [-402, -211, -67, null], "600 K": [-491, -296, -122, null], "900 K": [-545, -348, -165, null]}}, "conductivity_over_relaxation_time_1e18_per_ohm_m_s": {"300 K": [0.056, 0.56, 5.4, null], "600 K": [0.055, 0.55, 5.3, null], "900 K": [0.054, 0.54, 5.2, null]}, "conductivity_over_relaxation_time_by_axis_1e18_per_ohm_m_s": {"best conducting": {"300 K": [0.059, 0.59, 5.8, null], "600 K": [0.058, 0.58, 5.7, null], "900 K": [0.057, 0.57, 5.6, null]}, "second": {"300 K": [0.057, 0.57, 5.5, null], "600 K": [0.056, 0.56, 5.4, null], "900 K": [0.055, 0.54, 5.3, null]}, "third": {"300 K": [0.053, 0.52, 5.0, null], "600 K": [0.051, 0.51, 4.9, null], "900 K": [0.05, 0.49, 4.8, null]}}, "fermi_level_above_the_conduction_band_bottom_eV": {"300 K": [-0.06, 0.01, 0.15, null], "600 K": [-0.17, -0.04, 0.14, null], "900 K": [-0.3, -0.12, 0.11, null]}, "conductivity_mass_in_electron_masses": {"300 K": [0.5, 0.5, 0.52, null], "600 K": [0.51, 0.51, 0.53, null], "900 K": [0.52, 0.53, 0.54, null]}, "seebeck_mass_in_electron_masses": {"300 K": [0.5, 0.5, 0.49, null], "600 K": [0.5, 0.5, 0.5, null], "900 K": [0.5, 0.5, 0.51, null]}, "highest_power_factor_over_relaxation_time_1e10_W_per_m_K2_s": {"300 K": 2.9, "600 K": 8.1, "900 K": 15}, "doping_at_that_power_factor_per_cm3": {"300 K": 3e+19, "600 K": 9e+19, "900 K": 2e+20}, "seebeck_coefficient_at_that_power_factor_microvolt_per_K": {"300 K": -136, "600 K": -130, "900 K": -126}, "gap_of_these_bands_eV": 7.55}, "ground_state": {"method": "r²SCAN", "program": "our DFT code", "energy_above_hull_meV_per_atom": 2, "magnetic_order_without_4f_moments": "none"}, "notes_on_the_results": {"notes": ["The bands are r²SCAN's, corrected by a fit to HSE06's own levels at 60 k-points. Near the edges the fit misses a point that is left out of it by about 4 meV, on average.", "The bands have a gap of 7.55 eV, against a gap of 6.46 eV in r²SCAN. The 4f electrons of Er are held in the core. That leaves out their moments, which would scatter the carriers, and their levels, which may lie in the gap and trap them.", "Within 0.3 eV of their bottom, the conduction bands have minima at Γ (one valley).", "These bands leave out spin–orbit coupling, which our DFT code can't give with the PAW files that we made to hold 4f in the core. It would change the coefficient wherever it splits or moves a band's edge. In VASP's r²SCAN, the bands have a gap of 6.47 eV with it, and a gap of 6.47 eV without.", "A null Seebeck coefficient at one doping is where the Fermi level would lie over 0.5 eV beyond the gap, which wasn't calculated."]}, "run_times": {"this_property": ["Our DFT code, r²SCAN single point with band energies, 2 runs (16 atoms, 48 k-points): 6 s (bands at 70 k-points) and 9 s (bands at 97 k-points) on 16 vCPUs.", "Our DFT code, r²SCAN single point with band energies, 3 runs (16 atoms, 48 k-points): from 9 s (bands at 5 k-points) to 9 s (bands at 14 k-points) on 4 vCPUs (Intel Xeon), summing to 27 s.", "Gaussian-process model of a hybrid's correction to the bands, 3 runs: 1 to 2 s each on 4 vCPUs (Intel Xeon), summing to 5 s.", "Our DFT code, HSE06 single point with band energies, 2 runs (16 atoms, 30 k-points, light settings): 2.6 min (bands at 28 k-points) and 3.5 min (bands at 20 k-points) on 16 vCPUs.", "BoltzTraP2, band interpolation and Boltzmann transport (16 atoms, 9 bands, 146 irreducible k-points): 7 s on 4 vCPUs (Intel Xeon).", "BoltzTraP2, band interpolation and search for valleys (16 atoms, 9 bands, 146 irreducible k-points): 4 s on 4 vCPUs (Intel Xeon).", "Together these used 1.8 vCPU-hours."]}}